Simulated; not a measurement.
{"formula": "Ta2VO6", "space_group": "P4_2/mnm", "property": "phonon spectrum", "method": {"name": "harmonic phonons by finite displacements in r²SCAN+U", "program": "The DFT code for the forces and phonopy 4.13 for the interpolation, with our own scripts for the force constants and sums", "known_error": "In our tests of r²SCAN on magnetic insulators, mostly with a U, the highest optical frequency at Γ, without any longitudinal shift, was typically 1% from the measured one and at worst 35% (17 crystals), and the entropy, which lacks the spins' part, up to 22% too low (4)."}, "notes": ["The force constants are from frozen waves at 8 distinct wavevectors, on a superlattice that is at least 9 Å across. One 10.5 Å across wasn't run, since it might have passed our limits on one calculation's memory, time or number of runs.", "Its magnetic state has less symmetry than its space group, as has any distortion that comes with it, which can split modes, and where it makes two kinds of one named point, the softer is listed.", "The LO–TO splitting is from Born charges and ε∞ found by perturbation theory with PBEsol+U, on the crystal as relaxed in PBEsol+U, with a U of 2.4 eV on V, so the longitudinal modes and the highest frequency are less sure than the rest.", "On a superlattice under 10 Å across the displacements may be off by 5% or more, since it has few of the long waves on which they rest.", "The sums over the modes are given whether or not the crystal survives to each temperature, and leave out anharmonicity, thermal expansion and the spins' part.", "An instability between the calculated wavevectors could be missed, as could a weak one to a uniform strain.", "The Debye temperature is that of a Debye spectrum with the same mean frequency, and can lie far from the usual one, which rests on the sound waves.", "The dispersion's lines are in the reciprocal axes of the conventional cell, and run from Γ up to the wave that doubles the primitive cell. A point with * is interpolated, which is least sure for the lowest branches, and can make a real mode imaginary. At ζ = 0 the longitudinal modes have their shift for that direction. On a superlattice under 10 Å across, a low mode with * can be off by half or more, as one was in our test of HfVGe. The moments make some equivalent directions unlike. Each line is only one of those, and its indices don't say which.", "The values leave out spin–orbit coupling.", "The remaining notes are on the crystal's structure and ground state.", "In our tests on oxides, the gap in r²SCAN with a U missed measured ones by 0.5 eV on average, and was about as often too wide as too narrow.", "r²SCAN+U can choose the wrong magnetic order, or give one to a crystal that really has none."], "caution": "The crystal's structure or ground state is in some doubt; see the notes after the results.", "structure": {"cell": {"a": 4.778, "c": 9.149}, "sites": [["Ta", "4e", 0, 0, 0.3306], ["V", "2a", 0, 0, 0], ["O", "4f", 0.313, 0.313, 0], ["O", "8j", 0.2951, 0.2951, 0.3233]], "relaxed_in": "r²SCAN+U (U = 1 eV on V)", "starting_structure": "a measured one from the Crystallography Open Database"}, "values": {"has_imaginary_modes": false, "highest_frequency_cm-1": 850, "optical_frequencies_at_gamma_cm-1": [42, 42, 126, 136, 151, 151, 189, 189, 207, 210, 211, 211, 219, 237, 240, 240, 240, 260, 276, 276, 284, 284, 307, 307, 311, 316, 397, 420, 422, 430, 431, 442, 442, 447, 448, 468, 509, 510, 515, 530, 578, 578, 581, 582, 604, 623, 651, 677, 685, 829, 850], "frequencies_at_zone_boundary_cm-1": {"Z": [36, 36, 59, 59, 114, 114, 120, 120, 158, 158, 176, 176, 195, 195, 221, 221, 252, 252, 275, 275, 278, 278, 281, 281, 293, 293, 298, 298, 412, 412, 440, 440, 440, 440, 444, 444, 450, 450, 501, 501, 512, 512, 561, 561, 597, 597, 611, 611, 644, 644, 681, 681, 839, 839], "M": [39, 39, 68, 68, 89, 89, 128, 128, 156, 156, 227, 227, 230, 230, 237, 237, 243, 243, 260, 260, 296, 296, 303, 303, 306, 306, 320, 320, 347, 347, 360, 360, 426, 426, 453, 453, 458, 458, 462, 462, 498, 498, 523, 523, 576, 576, 580, 580, 669, 669, 782, 782, 805, 805], "A": [44, 44, 73, 73, 115, 115, 121, 121, 168, 168, 194, 194, 236, 236, 238, 238, 239, 239, 256, 256, 278, 278, 303, 303, 322, 322, 336, 336, 345, 345, 383, 383, 435, 435, 435, 435, 453, 453, 474, 474, 500, 500, 508, 508, 559, 559, 597, 597, 669, 669, 786, 786, 801, 801], "X": [54, 54, 110, 110, 132, 132, 133, 133, 135, 135, 177, 177, 218, 218, 236, 236, 258, 258, 271, 273, 284, 284, 285, 286, 298, 299, 322, 322, 374, 374, 383, 384, 422, 422, 430, 430, 457, 458, 490, 490, 518, 518, 550, 550, 589, 590, 606, 606, 663, 663, 773, 773, 807, 807], "R": [64, 64, 103, 103, 126, 126, 136, 136, 158, 158, 184, 184, 206, 206, 228, 228, 245, 245, 268, 268, 270, 270, 275, 275, 303, 303, 338, 338, 369, 369, 407, 407, 422, 422, 447, 447, 448, 448, 484, 484, 520, 520, 550, 550, 577, 577, 608, 608, 664, 664, 787, 787, 792, 792]}, "dispersion_cm-1": {"(ζ, 0, 0)": {"ζ = 0": [0, 0, 0, 42, 43, 126, 136, 151, 151, 189, 189, 207, 210, 211, 219, 237, 240, 240, 240, 245, 260, 276, 282, 284, 303, 307, 311, 316, 341, 397, 420, 422, 430, 431, 442, 442, 447, 448, 468, 510, 515, 530, 540, 578, 578, 581, 604, 623, 651, 677, 685, 735, 829, 850], "ζ = 1/4*": [44, 56, 61, 84, 96, 123, 134, 142, 158, 161, 166, 190, 208, 220, 236, 237, 240, 262, 265, 272, 276, 276, 279, 281, 290, 303, 307, 316, 357, 379, 408, 417, 425, 431, 431, 434, 450, 453, 478, 498, 524, 535, 535, 549, 583, 590, 597, 617, 670, 672, 710, 764, 814, 838], "ζ = 1/2": [54, 54, 110, 110, 132, 132, 133, 133, 135, 135, 177, 177, 218, 218, 236, 236, 258, 258, 271, 273, 284, 284, 285, 286, 298, 299, 322, 322, 374, 374, 383, 384, 422, 422, 430, 430, 457, 458, 490, 490, 518, 518, 550, 550, 589, 590, 606, 606, 663, 663, 773, 773, 807, 807]}, "(ζ, ζ, 0)": {"ζ = 0": [0, 0, 0, 42, 43, 126, 136, 151, 151, 189, 189, 207, 210, 211, 219, 237, 240, 240, 240, 245, 260, 276, 282, 284, 303, 307, 311, 316, 341, 397, 420, 422, 430, 431, 442, 442, 447, 448, 468, 510, 515, 530, 540, 578, 578, 581, 604, 623, 651, 677, 685, 735, 829, 850], "ζ = 1/4*": [50, 52, 59, 74, 118, 127, 133, 134, 137, 170, 190, 194, 219, 222, 238, 241, 252, 256, 265, 266, 275, 278, 280, 286, 289, 296, 329, 331, 345, 367, 395, 399, 419, 426, 436, 449, 454, 458, 462, 500, 510, 520, 528, 562, 579, 583, 588, 600, 652, 681, 739, 783, 805, 832], "ζ = 1/2": [39, 39, 68, 68, 89, 89, 128, 128, 156, 156, 227, 227, 230, 230, 237, 237, 243, 243, 260, 260, 296, 296, 303, 303, 306, 306, 320, 320, 347, 347, 360, 360, 426, 426, 453, 453, 458, 458, 462, 462, 498, 498, 523, 523, 576, 576, 580, 580, 669, 669, 782, 782, 805, 805]}, "(0, 0, ζ)": {"ζ = 0": [0, 0, 0, 42, 43, 126, 136, 151, 151, 189, 189, 207, 210, 211, 211, 219, 237, 240, 240, 260, 276, 276, 276, 284, 285, 307, 307, 316, 397, 420, 422, 430, 431, 442, 442, 447, 448, 468, 502, 509, 510, 515, 578, 578, 581, 582, 604, 614, 623, 651, 677, 685, 829, 850], "ζ = 1/4*": [26, 26, 48, 48, 63, 131, 138, 138, 142, 179, 179, 183, 195, 220, 221, 221, 243, 243, 247, 270, 279, 279, 281, 284, 285, 304, 304, 305, 402, 419, 427, 434, 435, 442, 442, 448, 448, 461, 506, 506, 506, 514, 566, 567, 592, 592, 607, 615, 629, 651, 678, 684, 832, 846], "ζ = 1/2": [36, 36, 59, 59, 114, 114, 120, 120, 158, 158, 176, 176, 195, 195, 221, 221, 252, 252, 275, 275, 278, 278, 281, 281, 293, 293, 298, 298, 412, 412, 440, 440, 440, 440, 444, 444, 450, 450, 501, 501, 512, 512, 561, 561, 597, 597, 611, 611, 644, 644, 681, 681, 839, 839]}}, "density_of_states": {"bin_width_cm-1": 50, "percent_of_modes": [1, 6, 9, 7, 8, 16, 5, 5, 10, 6, 6, 7, 2, 4, 1, 3, 3]}, "mean_frequency_cm-1": 368, "mean_frequency_by_element_cm-1": {"Ta": 167, "V": 256, "O": 453}, "debye_temperature_of_the_mean_frequency_K": 705, "widest_gap_cm-1": 0, "zero_point_energy_meV_per_atom": 68.4, "vibrational_free_energy_meV_per_atom": {"50 K": 68, "100 K": 67, "200 K": 58, "298 K": 42, "600 K": -42, "1000 K": -209}, "vibrational_entropy_J_per_K_mol_atoms": {"50 K": 1.3, "100 K": 4.6, "200 K": 12.2, "298 K": 18.9, "600 K": 33.8, "1000 K": 45.9}, "isochoric_heat_capacity_J_per_K_mol_atoms": {"50 K": 2.6, "100 K": 7.3, "200 K": 14.8, "298 K": 18.8, "600 K": 23.0, "1000 K": 24.2}, "isochoric_specific_heat_at_298_K_J_per_g_K": 0.333, "mean_on_site_force_constant_N_per_m": {"Ta": 433, "V": 217, "O": 224}, "rms_displacement_along_one_axis_at_298_K_Å": {"Ta": 0.067, "V": 0.061, "O": 0.074}, "rms_displacement_along_one_axis_at_0_K_Å": {"Ta": 0.029, "V": 0.038, "O": 0.054}, "rms_displacement_by_axis_at_298_K_Å": {"Ta": {"c": 0.061, "perpendicular to c": 0.069}, "V": {"c": 0.06, "perpendicular to c": 0.062}, "O": {"c": 0.069, "perpendicular to c": 0.076}}}, "ground_state": {"method": "r²SCAN+U", "program": "dft", "energy_above_hull_meV_per_atom": 0, "magnetic_order": "antiferromagnetic"}, "notes_on_the_results": {"notes": ["The optical frequencies at Γ are without the shift of the longitudinal modes, which takes none above the highest.", "The zone's boundary is listed only where a wave doubles the cell. The softest mode there has 91% of its kinetic energy on Ta, and moves the atoms mostly perpendicular to c. Ta moves furthest.", "The spectrum has no gap wider than 6 cm⁻¹.", "The forces are those of its calculated antiferromagnetic order at 0 K.", "The remaining notes are on the crystal's structure and ground state.", "Its volume ends 5% larger than in the measured structure from which it began, which is beyond the usual error.", "The lowest calculated mixture of competing phases rests on the fitted energy of V, with which that metal's compounds are usually off by 0.1 eV for each of its atoms, and seldom by over 0.3. Alloys and other metal-rich compounds of V are left out in r²SCAN+U, and one of them might lower the mixture."]}, "run_times": {"this_property": ["r²SCAN+U single point, 132 runs (spin-polarised): from 62 s (36 atoms, 144 k-points) to 7.2 min (72 atoms, 72 k-points) on 16 vCPUs (AMD EPYC), summing to 9.2 h.", "PBEsol+U single point (36 atoms, 24 k-points, spin-polarised): 32 s on 4 vCPUs (AMD EPYC).", "PBEsol+U single point, 2 runs (36 atoms, spin-polarised): 20 s (90 k-points) and 29 s (96 k-points) on 16 vCPUs (AMD EPYC).", "PBEsol+U relaxation (36 atoms, 54 k-points, spin-polarised, 6 steps): 31 s on 16 vCPUs (AMD EPYC).", "PBEsol+U single point with band energies, 2 runs (36 atoms, 90 k-points, spin-polarised): 40 s (bands at 21 k-points) and 65 s (bands at 63 k-points) on 16 vCPUs (AMD EPYC).", "PBEsol+U DFPT permittivity and Born charges with their ground state (36 atoms, 60 k-points, 240-point k-mesh for the field's response in a reduced basis, spin-polarised): 8.1 min on 32 vCPUs (AMD EPYC).", "phonopy, phonon spectrum and thermal properties from given force constants (18 atoms): 5 s on 4 vCPUs (AMD EPYC).", "phonopy, phonon density of states from given force constants (18 atoms): 2 s on 4 vCPUs (AMD EPYC).", "phonopy, phonon dispersion from given force constants (18 atoms): 2 s on 4 vCPUs (AMD EPYC).", "Together these used 153 vCPU-hours."]}}